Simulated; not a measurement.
{"series": "Ions by the loss of Me from MMe3(NMe3), in the gas", "what_changes": "the central atom, M", "about": "These values are gathered from the members' own records, and the series may have further members that aren't given here. A pair of members is compared in the methods that have both. The methods disagree on it if two put it in opposite orders, each by more than any stated margin, and it's otherwise too close to tell if one is within that margin. Signs are counted likewise. A percentage is null where the mean size is within the margin. Agreement between methods doesn't show that they're right.", "quantities": [{"quantity": "the threshold at 0 K of dissociative attachment, with the electron on what is lost, in eV", "methods_and_checks": ["A threshold is the least energy that an electron has to bring for the parts at rest, with no barrier or resonance calculated, and a negative one means that the step gives out energy. Single points in PySCF, in a triple-zeta basis with diffuse functions (quadruple zeta for CCSD(T)), on ωB97X-D3(BJ) structures, with a shared spin–orbit shift and, unless the value is vertical, zero-point energy. A member may never have been made. Each ion has the lowest form that any start reached. Other isomers weren't searched for, and may lie lower. Thresholds of attachment aren't checked against measurements."], "members": [{"member": "e⁻ + BMe3(NMe3) → BMe2(NMe3) + CH3⁻", "ωB97M-V": 4.09, "PBE0-D3(BJ)": 3.94, "r²SCAN-D4": 3.78, "B2GP-PLYP-D3(BJ)": 4.0, "CCSD(T)": 3.99}, {"member": "e⁻ + AlMe3(NMe3) → AlMe2(NMe3) + CH3⁻", "ωB97M-V": 3.79, "PBE0-D3(BJ)": 3.59, "r²SCAN-D4": 3.52, "B2GP-PLYP-D3(BJ)": 3.68, "CCSD(T)": 3.63}, {"member": "e⁻ + GaMe3(NMe3) → GaMe2(NMe3) + CH3⁻", "ωB97M-V": 3.33, "PBE0-D3(BJ)": 3.31, "r²SCAN-D4": 3.2, "B2GP-PLYP-D3(BJ)": 3.36}, {"member": "e⁻ + InMe3(NMe3) → InMe2(NMe3) + CH3⁻", "ωB97M-V": 2.84, "PBE0-D3(BJ)": 2.81, "r²SCAN-D4": 2.68, "B2GP-PLYP-D3(BJ)": 2.85}], "agreement": {"margin": 0.05, "all methods": {"on_each_member's_sign": {"agree": 4, "disagree": 0}, "on_each_pair's_order": {"agree": 6, "disagree": 0}}, "PBE0-D3(BJ) against ωB97M-V": {"on_each_member's_sign": {"agree": 4, "disagree": 0}, "on_each_pair's_order": {"agree": 6, "disagree": 0}, "mean_difference": -0.1, "mean_absolute_difference_as_percent_of_the_mean_size": 2.8, "mean_absolute_difference_in_changes_between_members_as_percent_of_their_mean_size": 15.7}, "r²SCAN-D4 against ωB97M-V": {"on_each_member's_sign": {"agree": 4, "disagree": 0}, "on_each_pair's_order": {"agree": 6, "disagree": 0}, "mean_difference": -0.217, "mean_absolute_difference_as_percent_of_the_mean_size": 6.2, "mean_absolute_difference_in_changes_between_members_as_percent_of_their_mean_size": 15.4}, "B2GP-PLYP-D3(BJ) against ωB97M-V": {"on_each_member's_sign": {"agree": 4, "disagree": 0}, "on_each_pair's_order": {"agree": 6, "disagree": 0}, "mean_difference": -0.04, "mean_absolute_difference_as_percent_of_the_mean_size": 1.7, "mean_absolute_difference_in_changes_between_members_as_percent_of_their_mean_size": 12.4}, "CCSD(T) against ωB97M-V": {"on_each_member's_sign": {"agree": 2, "disagree": 0}, "on_each_pair's_order": {"agree": 1, "disagree": 0}, "mean_difference": -0.13, "mean_absolute_difference_as_percent_of_the_mean_size": 3.3, "mean_absolute_difference_in_changes_between_members_as_percent_of_their_mean_size": 20.0}}}, {"quantity": "the threshold at 0 K of dissociative ionisation, in eV", "methods_and_checks": ["A threshold is the least energy that an electron has to bring for the parts at rest, with no barrier or resonance calculated, and a negative one means that the step gives out energy. Single points in PySCF, in a triple-zeta basis with diffuse functions (quadruple zeta for CCSD(T)), on ωB97X-D3(BJ) structures, with a shared spin–orbit shift and, unless the value is vertical, zero-point energy. A member may never have been made. Each ion has the lowest form that any start reached. Other isomers weren't searched for, and may lie lower. The check that follows covers only the members that are marked as within it. On 16 measured thresholds of dissociative ionisation (of halomethanes, three hydrides and three carbonyls), ωB97M-V is off by a mean of 0.25 eV (2.1%), which passes the limit of 3% that was set beforehand, as do its trends."], "members": [{"member": "e⁻ + BMe3(NMe3) → BMe2(NMe3)⁺ + CH3 + 2 e⁻", "ωB97M-V": 8.21, "PBE0-D3(BJ)": 8.13, "r²SCAN-D4": 8.0, "B2GP-PLYP-D3(BJ)": 8.08, "CCSD(T)": 8.27}, {"member": "e⁻ + AlMe3(NMe3) → AlMe2(NMe3)⁺ + CH3 + 2 e⁻", "ωB97M-V": 8.32, "PBE0-D3(BJ)": 8.23, "r²SCAN-D4": 8.15, "B2GP-PLYP-D3(BJ)": 8.21, "CCSD(T)": 8.37}, {"member": "e⁻ + GaMe3(NMe3) → GaMe2(NMe3)⁺ + CH3 + 2 e⁻", "ωB97M-V": 8.06, "PBE0-D3(BJ)": 7.94, "r²SCAN-D4": 7.88, "B2GP-PLYP-D3(BJ)": 7.96}, {"member": "e⁻ + InMe3(NMe3) → InMe2(NMe3)⁺ + CH3 + 2 e⁻", "ωB97M-V": 7.8, "PBE0-D3(BJ)": 7.64, "r²SCAN-D4": 7.55, "B2GP-PLYP-D3(BJ)": 7.65}], "agreement": {"margin": 0.05, "all methods": {"on_each_member's_sign": {"agree": 4, "disagree": 0}, "on_each_pair's_order": {"agree": 6, "disagree": 0}}, "PBE0-D3(BJ) against ωB97M-V": {"on_each_member's_sign": {"agree": 4, "disagree": 0}, "on_each_pair's_order": {"agree": 6, "disagree": 0}, "mean_difference": -0.113, "mean_absolute_difference_as_percent_of_the_mean_size": 1.4, "mean_absolute_difference_in_changes_between_members_as_percent_of_their_mean_size": 15.8}, "r²SCAN-D4 against ωB97M-V": {"on_each_member's_sign": {"agree": 4, "disagree": 0}, "on_each_pair's_order": {"agree": 6, "disagree": 0}, "mean_difference": -0.203, "mean_absolute_difference_as_percent_of_the_mean_size": 2.5, "mean_absolute_difference_in_changes_between_members_as_percent_of_their_mean_size": 15.8}, "B2GP-PLYP-D3(BJ) against ωB97M-V": {"on_each_member's_sign": {"agree": 4, "disagree": 0}, "on_each_pair's_order": {"agree": 6, "disagree": 0}, "mean_difference": -0.123, "mean_absolute_difference_as_percent_of_the_mean_size": 1.5, "mean_absolute_difference_in_changes_between_members_as_percent_of_their_mean_size": 9.9}, "CCSD(T) against ωB97M-V": {"on_each_member's_sign": {"agree": 2, "disagree": 0}, "on_each_pair's_order": {"agree": 1, "disagree": 0}, "mean_difference": 0.055, "mean_absolute_difference_as_percent_of_the_mean_size": 0.7, "mean_absolute_difference_in_changes_between_members_as_percent_of_their_mean_size": 9.1}}}, {"quantity": "the threshold at 0 K of dissociative attachment, with the electron on what remains, in eV", "methods_and_checks": ["A threshold is the least energy that an electron has to bring for the parts at rest, with no barrier or resonance calculated, and a negative one means that the step gives out energy. Single points in PySCF, in a triple-zeta basis with diffuse functions (quadruple zeta for CCSD(T)), on ωB97X-D3(BJ) structures, with a shared spin–orbit shift and, unless the value is vertical, zero-point energy. A member may never have been made. Each ion has the lowest form that any start reached. Other isomers weren't searched for, and may lie lower. Thresholds of attachment aren't checked against measurements."], "members": [{"member": "e⁻ + AlMe3(NMe3) → AlMe2(NMe3)⁻ + CH3", "note": "In ωB97M-V the form found of AlMe2(NMe3)⁻ lies 0.88 eV above AlMe(NMe2)⁻ and C2H6, which were calculated separately, so it's at best metastable, and a loose complex of those would be lower.", "ωB97M-V": 3.62, "PBE0-D3(BJ)": 3.48, "r²SCAN-D4": 3.4, "B2GP-PLYP-D3(BJ)": 3.59, "CCSD(T)": 3.53}, {"member": "e⁻ + GaMe3(NMe3) → GaMe2(NMe3)⁻ + CH3", "note": "In ωB97M-V the form found of GaMe2(NMe3)⁻ lies 0.73 eV above GaMe(NMe2)⁻ and C2H6, which were calculated separately, so it's at best metastable, and a loose complex of those would be lower.", "ωB97M-V": 2.91, "PBE0-D3(BJ)": 2.85, "r²SCAN-D4": 2.71, "B2GP-PLYP-D3(BJ)": 2.93}, {"member": "e⁻ + InMe3(NMe3) → InMe2(NMe3)⁻ + CH3", "note": "In ωB97M-V the form found of InMe2(NMe3)⁻ lies 0.57 eV above InMe(NMe2)⁻ and C2H6, which were calculated separately, so it's at best metastable, and a loose complex of those would be lower.", "ωB97M-V": 2.07, "PBE0-D3(BJ)": 1.97, "r²SCAN-D4": 1.78, "B2GP-PLYP-D3(BJ)": 1.99}], "agreement": {"margin": 0.05, "all methods": {"on_each_member's_sign": {"agree": 3, "disagree": 0}, "on_each_pair's_order": {"agree": 3, "disagree": 0}}, "PBE0-D3(BJ) against ωB97M-V": {"on_each_member's_sign": {"agree": 3, "disagree": 0}, "on_each_pair's_order": {"agree": 3, "disagree": 0}, "mean_difference": -0.1, "mean_absolute_difference_as_percent_of_the_mean_size": 3.5, "mean_absolute_difference_in_changes_between_members_as_percent_of_their_mean_size": 5.2}, "r²SCAN-D4 against ωB97M-V": {"on_each_member's_sign": {"agree": 3, "disagree": 0}, "on_each_pair's_order": {"agree": 3, "disagree": 0}, "mean_difference": -0.237, "mean_absolute_difference_as_percent_of_the_mean_size": 8.3, "mean_absolute_difference_in_changes_between_members_as_percent_of_their_mean_size": 5.8}, "B2GP-PLYP-D3(BJ) against ωB97M-V": {"on_each_member's_sign": {"agree": 3, "disagree": 0}, "on_each_pair's_order": {"agree": 3, "disagree": 0}, "mean_difference": -0.03, "mean_absolute_difference_as_percent_of_the_mean_size": 1.5, "mean_absolute_difference_in_changes_between_members_as_percent_of_their_mean_size": 6.5}}}]}